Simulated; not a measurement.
{"formula": "DyRu2Si2", "space_group": "I4/mmm", "property": "optical response and colour of a metal", "method": {"name": "r²SCAN", "program": "our DFT code", "known_error": "In our tests on 21 metals, its reflectance near 633 nm missed the measured one by 4 percentage points in the median, but by 19 to 28 in copper, TiN and AuAl₂, and in an earlier test by 38 in VN."}, "notes": ["The spectrum is that of independent particles, without local fields or spin–orbit coupling. The free electrons' damping isn't calculated, but taken as 0.1 eV. The transitions between bands are smeared by 0.1 eV, and their lifetimes, which would smooth peaks and dips, are left out.", "A reflectance is a flat surface's at normal incidence, and the colour is that of its mirror reflection in daylight. They and ε are means over polarisations. The film is free-standing and has that mean ε, and the sunlight is AM1.5G. The sphere is far smaller than the wavelength, and a value for a range is a mean over photon energy.", "The 4f electrons of Dy are held in the core, so every transition from or to them is missing.", "The lowest plasmon is taken as the first energy at which ε₁ rises through zero with an ε₂ under 2, or under 5 if that zero is sharp. The strongest peak of energy loss can lie far higher. Over 8 eV ε₁ often grazes zero, so the plasmon can be many eV wide, and another zero could have counted. Its energy hasn't been tested against measurement.", "The remaining notes are on the crystal's structure and ground state.", "Dy is calculated as trivalent, with its 4f electrons held in the core, so their moment and levels are left out. Its PAW file is pslibrary's, regenerated with an added f projector that was set by agreement with VASP."], "values": {"unscreened_plasma_energy_of_free_electrons_eV": 4.75, "least_unscreened_plasma_energy_over_polarisations_eV": 4.25, "polarisation_of_plasmon_and_onset": "along c", "lowest_plasmon_eV": 18.33, "interband_onset_eV": null, "reflectance_percent": {"450 nm": 38, "550 nm": 46, "633 nm": 47, "650 nm": 46}, "permittivity_at_633_nm": {"ε1": 5.7, "ε2": 15}, "interband_ε2": {"0.5 eV": 38, "0.75 eV": 31, "1 eV": 19, "1.25 eV": 15, "1.5 eV": 9.5, "2 eV": 15, "3 eV": 10, "5 eV": 9.0}, "colour_CIELAB": {"L*": 74, "a*": -3, "b*": 8, "C*": 8}, "sunlight_absorbed_by_an_opaque_piece_percent": 48, "daylight_through_a_10_nm_film_percent": 30, "width_of_hyperbolic_range_eV": 0.0, "absorption_of_a_small_sphere_in_water_um2_per_um3": {"400 to 700 nm": 18, "700 to 1350 nm": 8.4}, "mean_interband_ε2_from_800_to_2500_nm": 22}, "structure": {"cell": {"a": 4.162, "c": 9.508}, "sites": [["Dy", "2a", 0, 0, 0], ["Ru", "4d", 0, 0.5, 0.25], ["Si", "4e", 0, 0, 0.3675]], "relaxed_in": "r²SCAN", "starting_structure": "a measured one from the Crystallography Open Database"}, "ground_state": {"method": "r²SCAN", "program": "our DFT code", "energy_above_hull_meV_per_atom": 0, "magnetic_order_without_4f_moments": "none"}, "notes_on_the_results": {"notes": ["The free electrons' plasma energy is 4.75 eV (4.3 across c and 5.6 along c). The plasmon is given for light polarised along c, where the crystal conducts best. That polarisation's ε₁ first rises through zero at 2.59 eV, but with an ε₂ of 6.2 that is too damped to count as a plasmon. The lowest zero that is sharp, or has little loss, is the plasmon at 18.33 eV.", "Up to 8 eV, the mean ε₂ of the transitions between bands has local peaks of 43 at 0.6 eV and 15 at 2.1 eV. For light polarised along c, the ε₂ of the transitions between bands is already over 1 at 0.3 eV, the lowest energy that is looked at, so no onset is given. A clear window, in which it stays under 1 just above the plasmon, is looked for only where the plasmon lies under 5 eV.", "At 633 nm, by axis, ε is 9.7 + 18i across c and −2.1 + 10i along c.", "The absorption of a small sphere of it in water has no strong, clear peak between 0.5 and 5 eV, but rises to 40 μm² per μm³ by 5 eV. The sphere's plasmon needs ε₁ near −3.5 and a small ε₂.", "From 1.41 eV to 2.65 eV, ε₁ is negative for one polarisation and positive for another, and that is the widest of several such stretches. But to count as hyperbolic it has to be larger in size than ε₂ in both, and no such range is 0.05 eV wide. Within that stretch it comes nearest at 1.61 eV, where ε is 6.7 + 10i across c and −7.0 + 11i along c."]}, "run_times": {"this_property": ["Our DFT code, r²SCAN single point with independent-particle optics (5 atoms, 864 k-points, 41 empty bands): 2.1 min on 4 vCPUs (AMD EPYC)."]}}